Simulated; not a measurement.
{"formula": "Cu2MgSiSe3S", "space_group": "Cm", "property": "point defect", "of": {"defect": "Cu vacancy"}, "method": {"name": "HSE06 supercell at one k-point, with the atoms held where r²SCAN left them after a search in PBEsol, and corrected for its size", "program": "VASP 6.6.1, with our DFT code for the band gap and the permittivities, and pydefect 0.10.1 for the correction", "known_error": "This sort of defect wasn't checked systematically, but donors' levels deeper than 0.1 eV were 0.3 eV from measured ones on average, and anion vacancies' 0.5 eV."}, "notes": ["Charges from +1 to −1 were calculated, in a supercell of 48 atoms whose images lie 10.3 Å apart. There, at one mean-value k-point, away from Γ, VASP relaxed six defect structures with PBEsol, and then, with r²SCAN, the best at each charge that the defect held. A relaxation stops, often at its first step in the second functional, once it is predicted to gain under 4 meV more in the first or 8 meV in the second, and that gain is counted. One that runs out of steps may have up to 50 meV left. The size correction (after Kumagai and Oba) uses a static permittivity of 8.8 to 9.1 by axis.", "A shallow level's depth isn't the hybrid's own, since the model takes its mass and permittivity from the study in r²SCAN.", "The remaining notes are on the crystal's structure and ground state.", "r²SCAN puts Cu's and Ag's filled d levels too high, so such a compound's gap is typically 0.6 to 1.1 eV too narrow, and can close."], "caution": "Some of these results are doubtful; see the notes after them.", "values": {"host_band_gap_eV": 2.22, "stable_charges": [0, -1], "transition_levels": [{"charges": "0/-1", "above_valence_band_eV": 0.14, "below_conduction_band_eV": 2.08, "kind": "shallow acceptor"}]}, "structure": {"cell": {"a": 7.922, "b": 7.937, "c": 6.629, "beta": 126.18}, "sites": [["Cu", "4b", 0, 0.2359, 0], ["Mg", "2a", 0.4812, 0, 0.4739], ["Si", "2a", 0.9988, 0, 0.4828], ["Se", "2a", 0.6395, 0, 0.2252], ["Se", "4b", 0.1235, 0.2298, 0.7423], ["S", "2a", 0.0955, 0, 0.2384]], "relaxed_in": "r²SCAN", "starting_structure": "a calculated one from the Open Quantum Materials Database"}, "ground_state": {"method": "r²SCAN", "program": "our DFT code", "energy_above_hull_meV_per_atom": 20, "magnetic_order": "none"}, "notes_on_the_results": {"notes": ["VASP then ran HSE06 on two of the defect's structures and on the perfect cell, with the atoms held. Those are the states that were stable in r²SCAN or might become so, and the hybrid hasn't tested any other charge. The valence-band top is the perfect cell's highest level, moved by r²SCAN's step from its k-point to the true top, and the gap of 2.2 eV is HSE06's by our DFT code.", "As the Fermi level rises through the gap, the defect's charge goes from 0 to −1. (0/−1) is shallow: no deeper state of its hole was found, and a hydrogen-like model with a calculated band mass of 0.85 free-electron masses binds it by roughly 0.14 eV. No positive state was found to be stable in the gap.", "Counting from the valence-band top, the study from r²SCAN's energies, in the same gap, has (0/−1) shallow, about 0.14 eV from the valence-band top by a hydrogen-like model.", "At a charge of −1, its nearest S (at first 2.27 Å away) moves about 0.05 Å inwards, and its 3 nearest Se (at first 2.42 Å away) move about 0.1 Å inwards.", "In HSE06 some of the charge is in a band at a charge of 0, so that state is left out.", "These further numbers aren't settled. A state at a charge of 0 isn't counted, since some of the charge is in a band. If it is counted, then by HSE06's own states, at 0 and −1, (0/−1) lies 0.14 eV above the valence-band top. The energy of so spread a hole depends on the cell. At its one k-point, the perfect crystal's highest filled level lies 0.16 eV below the valence-band top, and the hole gains up to 0.13 eV by exchange with itself."]}, "run_times": {"this_property": ["Our DFT code, r²SCAN single point (8 atoms, 60 k-points): 13 s on 4 vCPUs (AMD EPYC).", "Our DFT code, HSE06 single point with band energies (8 atoms, 100 k-points, bands at 3 k-points): 94 s on 16 vCPUs (AMD EPYC).", "Our DFT code, r²SCAN single point with band energies (8 atoms, 5×5×5 k-mesh, bands at 4 k-points): 16 s on 4 vCPUs (AMD EPYC).", "Our DFT code, r²SCAN DFPT Γ-point phonons, permittivity and Born charges with their ground state (8 atoms, 128 k-points, further k-points of its own for the field's response): 67 s on 16 vCPUs (AMD EPYC).", "pydefect, finite-size charge corrections, 6 runs: 2 to 3 s each on 4 vCPUs (AMD EPYC), summing to 13 s.", "Its runs, timed or not, include those on the perfect crystal, and the semilocal search for the defect's structures."]}}